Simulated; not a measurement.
{"formula": "BiAsO4", "space_group": "I4_1/a", "property": "effective masses", "method": {"name": "r²SCAN without spin–orbit coupling or phonons, as the bare bands' conductivity masses, averaged over each edge's carriers at 300 K", "program": "The DFT code and BoltzTraP2 26.3.1", "known_error": "Without spin–orbit coupling, masses in compounds of Tl, Pb, Bi, Po or At can be far off, and in our tests on two lead chalcogenides were about four times the measured ones or more."}, "notes": ["A carrier's mass is the harmonic mean over directions.", "The distance to the next band is the least at one k-point, among the states within 0.1 eV of the edge.", "Spin–orbit coupling on its heavy atoms can change the masses markedly.", "Coordinates of k are in the reciprocal axes of the conventional cell.", "The remaining notes are on the crystal's structure and ground state.", "With spin–orbit coupling a gap in r²SCAN is usually too narrow, so it needn't be nearer the real one than the gap without."], "values": {"electron_mass_mₑ": 0.6, "electron_masses_by_direction_mₑ": {"in the ab plane": 0.56, "along c": 0.7}, "electron_density_of_states_mass_mₑ": 1.6, "effective_density_of_conduction_states_at_300_K_per_cm3": 5e+19, "conduction_bottom_at": "near k = (0.58, 0.15, 0)", "distance_to_the_next_conduction_band_eV": 1.01, "hole_mass_mₑ": 1.3, "hole_masses_by_direction_mₑ": {"in the ab plane": 1.2, "along c": 1.5}, "hole_density_of_states_mass_mₑ": 3.0, "effective_density_of_valence_states_at_300_K_per_cm3": 1.3e+20, "valence_top_at": "near k = (0.39, 0.03, 0)", "distance_to_the_next_valence_band_eV": 0.24}, "structure": {"origin_choice": 2, "cell": {"a": 5.096, "c": 11.702}, "sites": [["Bi", "4a", 0, 0.25, 0.125], ["As", "4b", 0, 0.25, 0.625], ["O", "16f", 0.14, 0.0044, 0.7023]], "relaxed_in": "r²SCAN", "starting_structure": "a calculated one from the Materials Project"}, "ground_state": {"method": "r²SCAN", "program": "dft", "energy_above_hull_meV_per_atom": 0, "magnetic_order": "none"}, "notes_on_the_results": {"notes": ["The remaining notes are on the crystal's structure and ground state.", "Without spin–orbit coupling, a wide gap in r²SCAN of an oxide of Bi is typically within about 10% of the measured edge of absorption."]}, "run_times": {"this_property": ["r²SCAN single point with band energies, 3 runs (12 atoms, 75 k-points): from 6 s (bands at 2 k-points) to 11 s (bands at 67 k-points) on 4 vCPUs, summing to 25 s.", "r²SCAN single point with band energies, 4 runs (12 atoms, 75 k-points): from 7 s (bands at 245 k-points) to 24 s (bands at 320 k-points) on 16 vCPUs, summing to 56 s.", "BoltzTraP2, band interpolation and Boltzmann transport (12 atoms, 3 bands, 573 irreducible k-points): 21 s on 4 vCPUs (Intel Xeon).", "Together these used 18 vCPU-minutes."]}}